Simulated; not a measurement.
{"material": "amorphous Ta₂O₅", "defect": "interstitial Na", "method": "These results are calculated by density functional theory, in the hybrid HSE06 unless a key names another functional. The film is modelled by 6 periodic cells, with no surface, which were chosen from 8 for a low energy and a wide gap. First the learned potential PET-MAD-S 1.6 quenched them from the melt at about 70 K/ps, with springs to keep hot anions from pairing. r²SCAN then aged each by keeping whichever of over 100 local disturbances lowered it, and r²SCAN+rVV10 relaxed it to zero stress. Plain r²SCAN then relaxed its atoms once more. Each site is a random hollow of a cell. The film only relaxes about the defect, and isn't melted or annealed with it, so an impurity that was there during growth may be bonded otherwise. The search can move the defect by a bond or more, and to another place at each charge. Our plane-wave PAW DFT code relaxed each charge at fixed volume and spin, first in r²SCAN (500 eV) from distorted starts and from the neighbouring charges' structures, and then in HSE06 (450 eV) from the best of those, at Γ. Spin–orbit coupling and zero-point motion are left out. Charged cells have Kumagai and Oba's correction, and vertical levels that of Gake et al., both in our own code, with the film's dielectric constants from perturbation theory in r²SCAN, at Γ in one to three of its cells.", "known_error": "In our tests, mostly on vacancies, H and main-group guests in oxides and nitrides, a site's thermodynamic level in HSE06 moved by 0.05 eV in VASP at the same structures (root mean square), by 0.2 in a cell four times as large, and by 0.2 with 60% more starts, which moved a mean of six sites by 0.1. Most hardly moved, and a few by 1 eV or more. Those starts moved HSE06's vertical levels by 0.4 eV, and formation energies in both HSE06 and r²SCAN by 0.2, apart from two sites in Si₃N₄. Where we compared them, HSE06's gaps of such cells lay from about 1.5 eV under measured ones (SiO₂ and AlN) to about 1 over (Nb₂O₅), so whether a level near an edge is in a real film's gap isn't settled.", "check_against_measurements": "In HSE06, eleven vertical levels in amorphous oxides were 0.9 eV from measured absorption, photoemission and detrapping energies (root mean square), which misses our bar of 0.6, though an absorption also has the attraction that these leave out. The error in a change was 1.2 eV, against 2.1 for predicting none. HSE06's thermodynamic levels in two silicate glasses failed against redox potentials in melts: under 80% of pairs were in order, and changes were worse than predicting none. A melt compensates each charge and these cells don't, and the errors follow the defect's charge, by about 1 eV for each unit.", "definitions": "A level is the Fermi level at which two relaxed charges are equal in energy, whatever barrier lies between them. A vertical level keeps the atoms of its first charge, and has no attraction between electron and hole. Each method's edges are its own highest filled and lowest empty levels of the same cell with nothing added. They can be tail states, and they and the film's own traps can lie on the miscoordinated atoms that a fast quench leaves. U is the level at which a charge gains an electron less that at which it loses one. It is given only at sites where every carrier is on or beside the defect, and the spin on the Na changes in both steps with no bond between anions made or broken, so its mean needn't be the difference of the mean levels. A carrier counts as spread if under about half of it lies in a sphere of 15 atoms' volume. So small a cell can't hold a shallow, hydrogen-like state. A state with no unpaired electron is spin-restricted. Each method has its own state of each charge, which is the lowest that it found, except that one with a spread carrier has to be 0.7 eV lower to count, and one with a carrier trapped elsewhere 0.5 eV. Charges that weren't tried can be lower, as the film itself can trap further carriers. A bond is any contact within 0.45 Å of the covalent radii's sum that no third atom bridges at over 80°. Formation energies have the Fermi level at the method's own valence edge, and exchange atoms with bcc Na. They leave out what the glass itself gained, where undoing the defect shows a gain. If the Na held all the change, its formal valence would be the charge. An atom's spin or share is that in its Voronoi cell.", "charges_tried": ["+1", "0"], "site": "4 of 6", "place_angstrom": [3.8, 8.45, 5.63], "the_host_cells_atoms_by_number_of_bonds_in_r2scan": {"O": {"2": 60, "3": 15}, "Ta": {"4": 1, "5": 14, "6": 14, "7": 1}}, "structure_before_relaxing_made_from_the_r2scan_host": {"lattice_angstrom": [[11.385, -0.149, 0.019], [-0.15, 11.592, -0.033], [0.018, -0.032, 11.585]], "positions_angstrom": {"O1": [10.08, 2.67, 7.03], "O2": [6.6, 0.81, 3.03], "O3": [1.36, 6.99, 7.25], "O4": [3.78, 0.42, 7.86], "O5": [0.48, 7.33, 9.8], "O6": [8.26, 4.22, 11.68], "O7": [0.49, 2.14, 9.58], "O8": [6.89, 9.37, 9.47], "O9": [7.6, 3.61, 7.08], "O10": [2.51, 10.36, 0.51], "O11": [4.69, 9.65, 7.81], "O12": [7.02, 8.35, 1.96], "O13": [11.04, 9.82, 5.12], "O14": [7.84, -1.3, 3.63], "O15": [6.18, 9.3, 5.57], "O16": [6.3, 3.47, 1.63], "O17": [4.39, 12.11, 4.33], "O18": [3.3, 6.65, 11.03], "O19": [7.62, 5.57, 5.23], "O20": [2.9, 8.93, 9.8], "O21": [3.16, 3.26, 3.51], "O22": [10.96, 4.2, 2.57], "O23": [5.86, 11.61, 6.14], "O24": [5.0, 9.76, 3.15], "O25": [5.49, 5.91, 6.39], "O26": [0.71, 3.21, 4.6], "O27": [2.99, 5.38, 8.45], "O28": [10.39, 6.23, 0.28], "O29": [1.05, 8.03, 0.74], "O30": [7.23, 1.32, 10.94], "O31": [9.91, 0.61, 10.91], "O32": [1.83, 5.92, 3.08], "O33": [3.13, 7.97, 2.15], "O34": [2.7, 1.44, 5.53], "O35": [10.83, 11.57, 8.2], "O36": [8.93, 3.02, 9.53], "O37": [5.44, 6.15, 1.56], "O38": [9.92, 4.56, 5.12], "O39": [10.57, 9.06, 7.38], "O40": [4.81, 8.71, 12.05], "O41": [4.74, -0.13, -0.85], "O42": [8.76, 2.34, 4.22], "O43": [1.4, 4.73, 10.34], "O44": [5.26, 4.44, 10.68], "O45": [5.44, 7.28, 4.06], "O46": [7.19, 8.03, 7.38], "O47": [10.53, 6.99, 5.65], "O48": [8.61, 5.39, 2.57], "O49": [8.7, 2.24, 1.59], "O50": [7.46, 10.57, 0.38], "O51": [10.63, 3.26, 0.09], "O52": [1.69, 3.47, 1.33], "O53": [5.51, 6.9, 9.08], "O54": [4.97, 2.94, 6.67], "O55": [10.93, 4.89, 8.23], "O56": [8.29, 5.77, 8.56], "O57": [1.56, 8.15, 4.63], "O58": [6.59, 11.63, 8.61], "O59": [1.82, 9.71, 7.11], "O60": [1.99, 11.42, 9.68], "O61": [3.05, 2.33, 10.8], "O62": [9.18, 7.98, 10.01], "O63": [1.12, 0.97, 0.16], "O64": [9.67, 8.7, 1.1], "O65": [7.14, 6.5, 11.04], "O66": [0.72, 9.73, 2.76], "O67": [3.63, 1.03, 1.75], "O68": [6.24, 3.42, 4.28], "O69": [1.26, 0.86, 3.19], "O70": [10.63, 0.6, 5.22], "O71": [8.32, 10.63, 6.8], "O72": [10.82, 6.96, 3.08], "O73": [11.19, 9.85, 10.6], "O74": [8.25, 7.74, 4.51], "O75": [9.77, 11.05, 2.4], "Ta76": [10.14, 10.75, 6.67], "Ta77": [4.39, 1.2, 6.33], "Ta78": [9.17, 4.08, 8.09], "Ta79": [6.02, 10.81, 4.24], "Ta80": [3.07, 0.58, 0.01], "Ta81": [1.41, 4.15, 3.03], "Ta82": [7.3, 2.46, 2.95], "Ta83": [11.18, 10.98, 3.55], "Ta84": [1.27, 3.03, 11.06], "Ta85": [6.26, 4.25, 5.96], "Ta86": [4.24, 5.78, 9.75], "Ta87": [8.92, 2.14, 11.29], "Ta88": [6.42, 4.98, 0.48], "Ta89": [9.8, 4.78, 1.17], "Ta90": [3.02, 1.44, 3.56], "Ta91": [6.43, 11.18, 10.41], "Ta92": [1.08, 5.91, 8.8], "Ta93": [5.16, 7.96, 2.25], "Ta94": [10.33, 2.7, 5.2], "Ta95": [8.29, 9.75, 1.81], "Ta96": [1.19, 7.81, 2.8], "Ta97": [0.49, 8.29, 6.22], "Ta98": [10.72, 8.1, 11.14], "Ta99": [2.96, 10.22, 8.42], "Ta100": [6.54, 9.98, 7.49], "Ta101": [7.51, 7.32, 9.38], "Ta102": [2.94, 8.55, 11.71], "Ta103": [0.22, 0.26, 10.04], "Ta104": [6.63, 7.31, 5.51], "Ta105": [9.4, 6.22, 4.26], "Na106": [3.8, 8.45, 5.63]}}, "gap_in_hse06_ev": 5.05, "gap_in_r2scan_ev": 3.94, "levels": [{"charges": "+1/0", "above_valence_edge_in_hse06_ev": 4.78, "below_conduction_edge_in_hse06_ev": 0.27, "above_valence_edge_in_r2scan_ev": 3.84, "notes_on_hse06": ["Here a carrier lies mainly on the film's atoms beyond the defect's first neighbours at charge 0, in a trap that the film has anyway or that the defect made."]}], "states_in_hse06": [{"charge": "+1", "unpaired_electrons": 0, "lowest_of_the_charges_tried_at_fermi_levels": "below 4.78 eV", "formation_energy_in_r2scan_ev": -5.14, "correction_included_in_hse06_ev": 0.21, "bonds_of_the_added_Na": "O at 2.41, O at 2.43, O at 2.54, O at 2.64, O at 2.67 Å", "unpaired_electrons_tried_in_either_method": [0], "starts": {"HSE06": 1, "r²SCAN": 7}, "largest_force_ev_per_angstrom": 0.02, "relaxed_positions_of_atoms_that_moved_over_0.15_angstrom": {"O32": [1.87, 5.93, 3.28], "Na106": [3.24, 6.55, 5.49]}}, {"charge": "0", "unpaired_electrons": 1, "carriers": "some trapped elsewhere in the film", "lowest_of_the_charges_tried_at_fermi_levels": "above 4.78 eV", "formation_energy_in_r2scan_ev": -1.3, "bonds_of_the_added_Na": "O at 2.38, O at 2.41, O at 2.55, O at 2.63, O at 2.68 Å", "atoms_with_most_spin": [{"atom": "Ta87", "spin": 0.36, "from_the_added_atom_angstrom": 9.2, "bonds": "O at 1.87, O at 1.94, O at 1.95, O at 1.96, O at 2.13, O at 2.27 Å"}, {"atom": "Ta91", "spin": 0.15, "from_the_added_atom_angstrom": 7.5, "bonds": "O at 1.86, O at 1.86, O at 1.88, O at 1.99, O at 2.15 Å"}, {"atom": "Ta78", "spin": 0.11, "from_the_added_atom_angstrom": 6.5, "bonds": "O at 1.79, O at 1.95, O at 1.95, O at 1.96, O at 1.99 Å"}], "unpaired_electrons_tried_in_either_method": [1], "starts": {"HSE06": 2, "r²SCAN": 15}, "largest_force_ev_per_angstrom": 0.013, "relaxed_positions_of_atoms_that_moved_over_0.15_angstrom": {"O32": [1.89, 5.92, 3.28], "O49": [8.79, 2.5, 1.62], "Na106": [3.25, 6.55, 5.5]}}]}